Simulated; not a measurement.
{"title": "Infrared bands before and after a step. Co-reactant's ligand exchange, on β-Si₃N₄(0001) with 6.0 NH₂ and 6.0 NH per nm²: first HfCl₄ binds at N–H and loses Cl as HCl; then NH₃ replaces the grafted group's Cl with NH₂, releasing HCl; and in this step NH₃ replaces the grafted group's Cl with NH₂, releasing HCl", "sort": "co-reactant's ligand exchange", "process": "Steps of this sort occur in a co-reactant's half-cycle of atomic layer deposition. These molecules and this surface are one of many combinations that were calculated for comparison, and need not be a working process.", "equation": "N–HfCl₂(NH₂)* + NH₃ → N–HfCl(NH₂)₂* + HCl", "notation": "A star marks what is bound to the surface. The atoms before a grafted atom count the surface's hydrogens that its ligands have taken, and it may be bonded to more.", "surface": "β-Si₃N₄(0001) with 6.0 NH₂ and 6.0 NH per nm², carrying the product of N–H* + HfCl₄ → N–HfCl₃* + HCl, and then of N–HfCl₃* + NH₃ → N–HfCl₂(NH₂)* + HCl. Its Hf atom is bonded to one N and three NH₂ of the face's own", "molecules": ["HfCl₄, hafnium tetrachloride", "NH₃, ammonia", "HCl, hydrogen chloride"], "series": [{"series": "on β-Si₃N₄(0001) with 6.0 NH₂ and 6.0 NH per nm²: first MCl₄ binds at N–H and loses Cl as HCl; then NH₃ replaces the grafted group's Cl with NH₂, releasing HCl; and in this step NH₃ replaces the grafted group's Cl with NH₂, releasing HCl", "what_changes": "the central atom M", "here": "Hf"}, {"series": "on β-Si₃N₄(0001) with 6.0 NH₂ and 6.0 NH per nm²: first HfL₄ binds at N–H and loses L as HL; then NH₃ replaces the grafted group's L with NH₂, releasing HL; and in this step NH₃ replaces the grafted group's L with NH₂, releasing HL", "what_changes": "the ligand L", "here": "Cl"}, {"series": "on β-Si₃N₄(0001) with 6.0 NH₂ and 6.0 NH per nm²: NH₃ replaces one Cl of grafted HfCl₄ after another", "what_changes": "the number of ligands already replaced", "here": 1}], "method": {"structures": "The slab was cut from the bulk crystal, with five atomic planes. Its lowest layers are held at the bulk's places, and their cut bonds are capped with H. Its top was annealed with the learned potential PET-MAD-S 1.6, and r²SCAN+rVV10 then chose among several forms. The cell has r²SCAN+rVV10's own lattice constants. The crystal's own narrow channels run straight through the slab, to its held back. A learned potential (or in a few steps a rule) proposed the step's product, and r²SCAN+rVV10 in our DFT code relaxed it and the surface before the step. Lower forms may exist. The periodic cell is 13.16 by 13.16 Å at 120°, with about 10 Å of vacuum along z. For this record each method relaxed all but the 60 held atoms again, in that same cell, by our quasi-Newton optimiser on VASP's forces, to 0.015 eV/Å unless a doubt says otherwise.", "dft": "Plane-wave PAW DFT in VASP 6.6.1, with a cutoff of 520 eV, the Γ point alone, Gaussian smearing of 0.01 eV, a dipole correction, and no spin unless a note says so. A value is r²SCAN+rVV10's unless it names another method.", "vibrations": "Each method's force constants are from central differences of its forces, at ±0.03 Å, or ±0.015 Å for an H on C, N, O, F or another H. Only the atoms whose positions are listed move: the added and the reacting groups, some other groups whose bond to H the step stretches, shortens or turns, and some of the atoms that hold them. The others are held in place, and atoms that a translation of the slab relates share their constants.", "bands": "A band gathers nearby modes with one assignment, and gives their summed intensity and their mean wavenumber, weighted by the intensities of r²SCAN+rVV10's modes. Another method's modes, and those with every moving H replaced by D, are matched by overlap, and left out where that is poor. Modes under 300 cm⁻¹ aren't given, nor the slab's own, nor most that are dark because like groups move out of phase. A band's coupling is the kinetic energy that the held neighbours would have as free masses, as a share of its own. It's stated from 4%, where the band is less sure, and the band is left out from 8%, or from 30% for a ligand's own motion. Some that are given still lie among the slab's own phonons, and would mix with them.", "assignments": "Our code makes the assignments, by each bond's share of the potential energy and the bends' kinetic energies. Shares are rough for bends, and for bonds in a ring or a bridge, so a name with a share under half is unsure too. “On” lists a group's bonded neighbours, and a dash says nothing of a bond's order. Symmetric and antisymmetric compare a bridge's bonds to like atoms, and otherwise the like bonds of the atom that is named first. A skeletal bend changes the directions of the named atom's bonds to heavy atoms. Its share is scaled down above 1100 cm⁻¹, where such motion is mostly recoil. A group is called hydrogen-bonded if its H points towards a C, N, O or F within 2.2 Å, and weakly so within 2.6 Å. Those limits are 2.3 and 2.9 Å for a heavier chalcogen or halogen, and 1.8 and 2.05 Å for a hydride. A force constant is the Cartesian one between the bond's two atoms, along the bond, and not a valence one.", "intensities": "An intensity is the usual double-harmonic one, per mole of cells, for only the named directions of the field. The normal one is from the slope of the whole cell's dipole, so it includes the slab's screening, and is that for a field in the vacuum. That slope is found from the forces in fields of ±0.1 V/Å in PBEsol, and otherwise from the displacements. The in-plane one sums both directions, from PBEsol's Born charges by perturbation theory, with no dipole correction. These are rough on so few k-points, and what their sum misses zero by is taken off the slab's own heavy atoms. ", "anharmonicity": "“With anharmonicity” is an estimate for stretches of H, which takes each bond as a Morse oscillator whose exponent is from DFT's forces at ±0.06 Å, with one exponent for all of a carbon's H. It's rough for hydrogen-bonded groups."}, "known_errors": ["Against 27 measured bands of groups on oxides and nitrides, mostly as powders or films, r²SCAN+rVV10's wavenumbers (with anharmonicity for stretches of H, and otherwise harmonic) are a median 1.5% off, or 27 cm⁻¹, with 11 too high. 25 are within 6%, and the worst is 9% off. Of 24 differences of 20 cm⁻¹ or more between like bands, 19 have the right sign, and their median error is 60%. 2 more measured bands couldn't be matched with a calculated one. 1 hadn't finished, and couldn't turn the verdict. That missed our marks, which were a median of 2.5%, nine in ten within 6%, four signs in five, and differences to 50%.", "Intensities weren't checked on surfaces. In 21 measured bands of 8 small gases, r²SCAN+rVV10's are a median 18% off, and lie between 0.7 and 1.6 times the measured ones, which are themselves unsure by 10 to 20%.", "On 10 structures, letting one more shell of atoms move moved the bands above 1200 cm⁻¹ by a median of under 0.1% (at most 0.9%), and moved or split the lower ones by a median 0.7% (at most 7.4%). The former's intensities of over 10 km/mol changed by a median of under 1% (at most 87%).", "On 10 structures, a cutoff of 800 eV with finer grids (or on a metal a finer k-mesh and semicore shells) moved the bands above 1200 cm⁻¹ by a median 0.4% (at most 0.9%), and moved or split the lower ones by a median 0.2% (at most 2.1%). The former's intensities of over 10 km/mol changed by a median 3% (at most 25%).", "Wavenumbers are unscaled, and are for this one structure at rest, with its periodic images moving in phase. Overtones, Fermi resonances, line widths, temperature, other conformers and sites, and coupling to groups that are held are all left out."], "before_the_step": {"moving_atoms": "HfSi₅N₆H₁₀Cl₂", "modes_given": "28 of 72", "bands": [{"assignment": "antisymmetric N–H stretch of weakly hydrogen-bonded NH₂ on Hf and Si", "at": "N133", "modes": 1, "harmonic_per_cm": {"r²SCAN+rVV10": 3582, "rev-vdW-DF2": 3474, "PBEsol": 3486}, "with_anharmonicity_per_cm": 3423, "harmonic_with_D_per_cm": 2641, "bond_Å": {"r²SCAN+rVV10": 1.012, "rev-vdW-DF2": 1.022, "PBEsol": 1.023}, "force_constant_eV_per_Å2": 41.5, "hydrogen_bond": "2.37 Å from H to N"}, {"assignment": "free N–H stretch of weakly hydrogen-bonded NH₂ on Si", "at": "N132", "modes": 1, "harmonic_per_cm": {"r²SCAN+rVV10": 3548, "rev-vdW-DF2": 3443, "PBEsol": 3472}, "with_anharmonicity_per_cm": 3390, "harmonic_with_D_per_cm": 2604, "normal_intensity_km_per_mol": {"r²SCAN+rVV10": 1.0, "rev-vdW-DF2": 0.9, "PBEsol": 2.0}, "bond_Å": {"r²SCAN+rVV10": 1.013, "rev-vdW-DF2": 1.022, "PBEsol": 1.022}, "force_constant_eV_per_Å2": 41.5}, {"assignment": "antisymmetric N–H stretch of NH₂ on Hf", "at": "N162", "modes": 1, "harmonic_per_cm": {"r²SCAN+rVV10": 3523, "rev-vdW-DF2": 3420, "PBEsol": 3442}, "with_anharmonicity_per_cm": 3364, "harmonic_with_D_per_cm": 2592, "normal_intensity_km_per_mol": {"r²SCAN+rVV10": 0.0, "rev-vdW-DF2": 0.1, "PBEsol": 0.2}, "in_plane_intensity_km_per_mol": {"PBEsol": 0.5}, "bond_Å": {"r²SCAN+rVV10": 1.017, "rev-vdW-DF2": 1.026, "PBEsol": 1.027}, "force_constant_eV_per_Å2": 40.2}, {"assignment": "less bonded N–H stretch of hydrogen-bonded NH₂ on Hf and Si", "at": "N151", "modes": 1, "harmonic_per_cm": {"r²SCAN+rVV10": 3514, "rev-vdW-DF2": 3407, "PBEsol": 3398}, "with_anharmonicity_per_cm": 3354, "harmonic_with_D_per_cm": 2578, "bond_Å": {"r²SCAN+rVV10": 1.015, "rev-vdW-DF2": 1.024, "PBEsol": 1.026}, "force_constant_eV_per_Å2": 40.2, "hydrogen_bond": "2.25 Å from H to N"}, {"assignment": "symmetric N–H stretch of weakly hydrogen-bonded NH₂ on Hf and Si", "at": "N133", "modes": 1, "harmonic_per_cm": {"r²SCAN+rVV10": 3484, "rev-vdW-DF2": 3380, "PBEsol": 3380}, "with_anharmonicity_per_cm": 3325, "harmonic_with_D_per_cm": 2520, "normal_intensity_km_per_mol": {"r²SCAN+rVV10": 1.0, "rev-vdW-DF2": 0.7, "PBEsol": 0.6}, "bond_Å": {"r²SCAN+rVV10": 1.013, "rev-vdW-DF2": 1.022, "PBEsol": 1.024}, "force_constant_eV_per_Å2": 41.3, "hydrogen_bond": "2.37 Å from H to N"}, {"assignment": "free N–H stretch of hydrogen-bonded NH₂ on Hf and Si", "at": "N143", "modes": 1, "harmonic_per_cm": {"r²SCAN+rVV10": 3447, "rev-vdW-DF2": 3337, "PBEsol": 3347}, "with_anharmonicity_per_cm": 3287, "harmonic_with_D_per_cm": 2523, "bond_Å": {"r²SCAN+rVV10": 1.02, "rev-vdW-DF2": 1.03, "PBEsol": 1.031}, "force_constant_eV_per_Å2": 39.0}, {"assignment": "symmetric N–H stretch of NH₂ on Hf", "at": "N162", "modes": 1, "harmonic_per_cm": {"r²SCAN+rVV10": 3441, "rev-vdW-DF2": 3341, "PBEsol": 3358}, "with_anharmonicity_per_cm": 3282, "harmonic_with_D_per_cm": 2488, "normal_intensity_km_per_mol": {"r²SCAN+rVV10": 0.0, "rev-vdW-DF2": 0.4, "PBEsol": 0.2}, "bond_Å": {"r²SCAN+rVV10": 1.017, "rev-vdW-DF2": 1.026, "PBEsol": 1.027}, "force_constant_eV_per_Å2": 40.2}, {"assignment": "N–H stretch of hydrogen-bonded NH₂ on Hf and Si", "at": "N151", "modes": 1, "harmonic_per_cm": {"r²SCAN+rVV10": 3365, "rev-vdW-DF2": 3247, "PBEsol": 3230}, "with_anharmonicity_per_cm": 3194, "harmonic_with_D_per_cm": 2442, "bond_Å": {"r²SCAN+rVV10": 1.023, "rev-vdW-DF2": 1.033, "PBEsol": 1.036}, "force_constant_eV_per_Å2": 37.6, "hydrogen_bond": "2.29 Å from H to Cl"}, {"assignment": "N–H stretch of weakly hydrogen-bonded NH₂ on Si", "at": "N132", "modes": 1, "harmonic_per_cm": {"r²SCAN+rVV10": 3362, "rev-vdW-DF2": 3240, "PBEsol": 3157}, "with_anharmonicity_per_cm": 3179, "harmonic_with_D_per_cm": 2444, "bond_Å": {"r²SCAN+rVV10": 1.021, "rev-vdW-DF2": 1.031, "PBEsol": 1.038}, "force_constant_eV_per_Å2": 38.4, "hydrogen_bond": "2.25 Å from H to N"}, {"assignment": "N–H stretch of hydrogen-bonded NH₂ on Hf and Si", "at": "N143", "modes": 1, "harmonic_per_cm": {"r²SCAN+rVV10": 3195, "rev-vdW-DF2": 3077, "PBEsol": 3000}, "with_anharmonicity_per_cm": 3005, "harmonic_with_D_per_cm": 2322, "bond_Å": {"r²SCAN+rVV10": 1.034, "rev-vdW-DF2": 1.045, "PBEsol": 1.052}, "force_constant_eV_per_Å2": 33.3, "hydrogen_bond": "2.00 Å from H to N"}, {"assignment": "scissor of NH₂ on Si", "at": "N132", "modes": 1, "harmonic_per_cm": {"r²SCAN+rVV10": 1598, "rev-vdW-DF2": 1553, "PBEsol": 1535}, "harmonic_with_D_per_cm": 1185}, {"assignment": "twist of NH₂ on Hf and Si", "at": "N143", "share_percent": 68, "mixed_with": "wag of NH₂ on Hf and Si (24%)", "modes": 1, "harmonic_per_cm": {"r²SCAN+rVV10": 1098, "rev-vdW-DF2": 1078, "PBEsol": 1079}}, {"assignment": "antisymmetric Si–N stretch of N on Hf and two Si", "at": "N97", "share_percent": 69, "modes": 1, "harmonic_per_cm": {"r²SCAN+rVV10": 1064, "rev-vdW-DF2": 1034, "PBEsol": 1052}, "harmonic_with_D_per_cm": 1063, "bond_Å": {"r²SCAN+rVV10": 1.697, "rev-vdW-DF2": 1.706, "PBEsol": 1.7}, "force_constant_eV_per_Å2": 20.2}, {"assignment": "wag of NH₂ on Hf and Si", "at": "N143", "share_percent": 72, "mixed_with": "twist of NH₂ on Hf and Si (16%)", "modes": 1, "harmonic_per_cm": {"r²SCAN+rVV10": 1017, "rev-vdW-DF2": 996, "PBEsol": 978}}, {"assignment": "twist of NH₂ on Hf and Si", "at": "N151", "share_percent": 74, "mixed_with": "rock of NH₂ on Hf and Si (16%)", "modes": 1, "harmonic_per_cm": {"r²SCAN+rVV10": 944, "rev-vdW-DF2": 926, "PBEsol": 924}, "normal_intensity_km_per_mol": {"r²SCAN+rVV10": 0.6, "rev-vdW-DF2": 0.7, "PBEsol": 0.3}}, {"assignment": "rock of NH₂ on Si", "at": "N132", "coupling_percent": 4, "modes": 1, "harmonic_per_cm": {"r²SCAN+rVV10": 897, "rev-vdW-DF2": 881, "PBEsol": 891}, "harmonic_with_D_per_cm": 710}, {"assignment": "wag of NH₂ on Hf and Si", "at": "N151", "share_percent": 78, "modes": 1, "harmonic_per_cm": {"r²SCAN+rVV10": 859, "rev-vdW-DF2": 846, "PBEsol": 839}, "harmonic_with_D_per_cm": 667}, {"assignment": "Si–N stretch of NH₂ on Hf and Si", "at": "N133", "share_percent": 71, "modes": 1, "harmonic_per_cm": {"r²SCAN+rVV10": 843, "rev-vdW-DF2": 818, "PBEsol": 826}, "bond_Å": {"r²SCAN+rVV10": 1.736, "rev-vdW-DF2": 1.748, "PBEsol": 1.742}, "force_constant_eV_per_Å2": 19.4}, {"assignment": "rock of NH₂ on Hf and Si", "at": "N133", "share_percent": 32, "mixed_with": "Si–N stretch of NH₂ on Hf and Si (18%)", "modes": 1, "harmonic_per_cm": {"r²SCAN+rVV10": 838, "rev-vdW-DF2": 819, "PBEsol": 816}}, {"assignment": "Si–N stretch of NH₂ on Si", "at": "N132", "share_percent": 42, "mixed_with": "Si–N stretch of NH₂ on Hf and Si (15%)", "coupling_percent": 5, "modes": 2, "harmonic_per_cm": {"r²SCAN+rVV10": 815, "rev-vdW-DF2": 792, "PBEsol": 799}, "range_per_cm": [814, 819], "harmonic_with_D_per_cm": 788, "bond_Å": {"r²SCAN+rVV10": 1.738, "rev-vdW-DF2": 1.751, "PBEsol": 1.745}, "force_constant_eV_per_Å2": 18.5}, {"assignment": "Si–N stretch of NH₂ on Hf and Si", "at": "N143 N151", "share_percent": 73, "coupling_percent": 5, "modes": 2, "harmonic_per_cm": {"r²SCAN+rVV10": 772, "rev-vdW-DF2": 748, "PBEsol": 758}, "range_per_cm": [764, 795], "harmonic_with_D_per_cm": 741, "bond_Å": {"r²SCAN+rVV10": 1.77, "rev-vdW-DF2": 1.783, "PBEsol": 1.775}, "force_constant_eV_per_Å2": 15.0}, {"assignment": "Hf–N stretch of NH₂ on Hf", "at": "N162", "share_percent": 75, "coupling_percent": 13, "modes": 1, "harmonic_per_cm": {"r²SCAN+rVV10": 506, "rev-vdW-DF2": 491, "PBEsol": 493}, "normal_intensity_km_per_mol": {"r²SCAN+rVV10": 1.1, "rev-vdW-DF2": 1.4, "PBEsol": 2.1}, "bond_Å": {"r²SCAN+rVV10": 2.107, "rev-vdW-DF2": 2.119, "PBEsol": 2.118}, "force_constant_eV_per_Å2": 11.5}], "strongest_left_out_for_their_coupling": ["skeletal bend at Si on four N", "rock of NH₂ on Hf", "wag of NH₂ on Si", "skeletal bend at Si on Hf and four N", "twist of NH₂ on Hf and Si", "wag of NH₂ on Hf and Si"]}, "after_the_step": {"moving_atoms": "HfSi₅N₇H₁₂Cl", "modes_given": "34 of 78", "bands": [{"assignment": "antisymmetric N–H stretch of weakly hydrogen-bonded NH₂ on Hf and Si", "at": "N133", "modes": 1, "harmonic_per_cm": {"r²SCAN+rVV10": 3597, "rev-vdW-DF2": 3487, "PBEsol": 3503}, "with_anharmonicity_per_cm": 3438, "harmonic_with_D_per_cm": 2653, "bond_Å": {"r²SCAN+rVV10": 1.011, "rev-vdW-DF2": 1.021, "PBEsol": 1.022}, "force_constant_eV_per_Å2": 41.9, "hydrogen_bond": "2.42 Å from H to N"}, {"assignment": "antisymmetric N–H stretch of NH₂ on Hf", "at": "N165", "modes": 1, "harmonic_per_cm": {"r²SCAN+rVV10": 3583, "rev-vdW-DF2": 3476, "PBEsol": 3499}, "with_anharmonicity_per_cm": 3423, "harmonic_with_D_per_cm": 2639, "normal_intensity_km_per_mol": {"r²SCAN+rVV10": 0.7, "rev-vdW-DF2": 0.8, "PBEsol": 1.8}, "in_plane_intensity_km_per_mol": {"PBEsol": 1.0}, "bond_Å": {"r²SCAN+rVV10": 1.012, "rev-vdW-DF2": 1.022, "PBEsol": 1.023}, "force_constant_eV_per_Å2": 41.7}, {"assignment": "free N–H stretch of hydrogen-bonded NH₂ on Si", "at": "N132", "modes": 1, "harmonic_per_cm": {"r²SCAN+rVV10": 3549, "rev-vdW-DF2": 3444, "PBEsol": 3472}, "with_anharmonicity_per_cm": 3391, "harmonic_with_D_per_cm": 2601, "normal_intensity_km_per_mol": {"r²SCAN+rVV10": 1.0, "rev-vdW-DF2": 0.9, "PBEsol": 1.9}, "bond_Å": {"r²SCAN+rVV10": 1.012, "rev-vdW-DF2": 1.022, "PBEsol": 1.022}, "force_constant_eV_per_Å2": 41.6}, {"assignment": "antisymmetric N–H stretch of weakly hydrogen-bonded NH₂ on Hf and Si", "at": "N151", "modes": 1, "harmonic_per_cm": {"r²SCAN+rVV10": 3522, "rev-vdW-DF2": 3411, "PBEsol": 3403}, "with_anharmonicity_per_cm": 3361, "harmonic_with_D_per_cm": 2586, "bond_Å": {"r²SCAN+rVV10": 1.015, "rev-vdW-DF2": 1.025, "PBEsol": 1.027}, "force_constant_eV_per_Å2": 40.2, "hydrogen_bond": "2.27 Å from H to N"}, {"assignment": "antisymmetric N–H stretch of NH₂ on Hf", "at": "N162", "modes": 1, "harmonic_per_cm": {"r²SCAN+rVV10": 3501, "rev-vdW-DF2": 3398, "PBEsol": 3424}, "with_anharmonicity_per_cm": 3343, "harmonic_with_D_per_cm": 2574, "normal_intensity_km_per_mol": {"r²SCAN+rVV10": 0.1, "rev-vdW-DF2": 0.2, "PBEsol": 0.0}, "in_plane_intensity_km_per_mol": {"PBEsol": 1.8}, "bond_Å": {"r²SCAN+rVV10": 1.019, "rev-vdW-DF2": 1.028, "PBEsol": 1.029}, "force_constant_eV_per_Å2": 39.7}, {"assignment": "symmetric N–H stretch of weakly hydrogen-bonded NH₂ on Hf and Si", "at": "N133", "modes": 1, "harmonic_per_cm": {"r²SCAN+rVV10": 3498, "rev-vdW-DF2": 3392, "PBEsol": 3399}, "with_anharmonicity_per_cm": 3339, "harmonic_with_D_per_cm": 2529, "normal_intensity_km_per_mol": {"r²SCAN+rVV10": 0.8, "rev-vdW-DF2": 0.7, "PBEsol": 0.7}, "bond_Å": {"r²SCAN+rVV10": 1.011, "rev-vdW-DF2": 1.021, "PBEsol": 1.022}, "force_constant_eV_per_Å2": 41.8, "hydrogen_bond": "2.42 Å from H to N"}, {"assignment": "symmetric N–H stretch of NH₂ on Hf", "at": "N165", "modes": 1, "harmonic_per_cm": {"r²SCAN+rVV10": 3490, "rev-vdW-DF2": 3387, "PBEsol": 3403}, "with_anharmonicity_per_cm": 3331, "harmonic_with_D_per_cm": 2524, "normal_intensity_km_per_mol": {"r²SCAN+rVV10": 1.8, "rev-vdW-DF2": 1.9, "PBEsol": 2.8}, "bond_Å": {"r²SCAN+rVV10": 1.012, "rev-vdW-DF2": 1.022, "PBEsol": 1.023}, "force_constant_eV_per_Å2": 41.7}, {"assignment": "free N–H stretch of hydrogen-bonded NH₂ on Hf and Si", "at": "N143", "modes": 1, "harmonic_per_cm": {"r²SCAN+rVV10": 3461, "rev-vdW-DF2": 3351, "PBEsol": 3370}, "with_anharmonicity_per_cm": 3302, "harmonic_with_D_per_cm": 2531, "bond_Å": {"r²SCAN+rVV10": 1.019, "rev-vdW-DF2": 1.029, "PBEsol": 1.029}, "force_constant_eV_per_Å2": 39.2}, {"assignment": "symmetric N–H stretch of NH₂ on Hf", "at": "N162", "modes": 1, "harmonic_per_cm": {"r²SCAN+rVV10": 3423, "rev-vdW-DF2": 3323, "PBEsol": 3344}, "with_anharmonicity_per_cm": 3264, "harmonic_with_D_per_cm": 2476, "normal_intensity_km_per_mol": {"r²SCAN+rVV10": 0.3, "rev-vdW-DF2": 0.3, "PBEsol": 0.1}, "in_plane_intensity_km_per_mol": {"PBEsol": 0.9}, "bond_Å": {"r²SCAN+rVV10": 1.019, "rev-vdW-DF2": 1.028, "PBEsol": 1.029}, "force_constant_eV_per_Å2": 39.6}, {"assignment": "symmetric N–H stretch of weakly hydrogen-bonded NH₂ on Hf and Si", "at": "N151", "modes": 1, "harmonic_per_cm": {"r²SCAN+rVV10": 3388, "rev-vdW-DF2": 3274, "PBEsol": 3261}, "with_anharmonicity_per_cm": 3220, "harmonic_with_D_per_cm": 2457, "bond_Å": {"r²SCAN+rVV10": 1.02, "rev-vdW-DF2": 1.031, "PBEsol": 1.033}, "force_constant_eV_per_Å2": 38.5, "hydrogen_bond": "2.34 Å from H to Cl"}, {"assignment": "N–H stretch of hydrogen-bonded NH₂ on Si", "at": "N132", "modes": 1, "harmonic_per_cm": {"r²SCAN+rVV10": 3282, "rev-vdW-DF2": 3155, "PBEsol": 3034}, "with_anharmonicity_per_cm": 3082, "harmonic_with_D_per_cm": 2391, "bond_Å": {"r²SCAN+rVV10": 1.025, "rev-vdW-DF2": 1.036, "PBEsol": 1.046}, "force_constant_eV_per_Å2": 36.8, "hydrogen_bond": "2.13 Å from H to N"}, {"assignment": "N–H stretch of hydrogen-bonded NH₂ on Hf and Si", "at": "N143", "modes": 1, "harmonic_per_cm": {"r²SCAN+rVV10": 3172, "rev-vdW-DF2": 3049, "PBEsol": 2963}, "with_anharmonicity_per_cm": 2980, "harmonic_with_D_per_cm": 2306, "bond_Å": {"r²SCAN+rVV10": 1.036, "rev-vdW-DF2": 1.048, "PBEsol": 1.056}, "force_constant_eV_per_Å2": 32.7, "hydrogen_bond": "2.01 Å from H to N"}, {"assignment": "scissor of NH₂ on Si", "at": "N132", "modes": 1, "harmonic_per_cm": {"r²SCAN+rVV10": 1601, "rev-vdW-DF2": 1557, "PBEsol": 1542}, "harmonic_with_D_per_cm": 1186}, {"assignment": "scissor of NH₂ on Hf and Si", "at": "N133 N143 N151", "mixed_with": "scissor of NH₂ on Hf (17%)", "modes": 3, "harmonic_per_cm": {"r²SCAN+rVV10": 1573, "rev-vdW-DF2": 1526, "PBEsol": 1499}, "range_per_cm": [1563, 1594], "by_field_per_cm": {"normal": 1568, "in_plane": 1575}, "harmonic_with_D_per_cm": 1167}, {"assignment": "scissor of NH₂ on Hf", "at": "N162 N165", "share_percent": 70, "mixed_with": "scissor of NH₂ on Hf and Si (28%)", "modes": 2, "harmonic_per_cm": {"r²SCAN+rVV10": 1541, "rev-vdW-DF2": 1498, "PBEsol": 1467}, "range_per_cm": [1535, 1547], "by_field_per_cm": {"normal": 1547, "in_plane": 1537}, "harmonic_with_D_per_cm": 1140}, {"assignment": "antisymmetric Si–N stretch of N on Hf and two Si", "at": "N97", "share_percent": 66, "modes": 1, "harmonic_per_cm": {"r²SCAN+rVV10": 1080, "rev-vdW-DF2": 1050, "PBEsol": 1066}, "harmonic_with_D_per_cm": 1078, "bond_Å": {"r²SCAN+rVV10": 1.689, "rev-vdW-DF2": 1.699, "PBEsol": 1.693}, "force_constant_eV_per_Å2": 21.3}, {"assignment": "twist of NH₂ on Hf and Si", "at": "N143", "share_percent": 48, "mixed_with": "wag of NH₂ on Hf and Si (35%)", "modes": 1, "harmonic_per_cm": {"r²SCAN+rVV10": 1066, "rev-vdW-DF2": 1040, "PBEsol": 1048}}, {"assignment": "wag of NH₂ on Hf and Si", "at": "N143", "share_percent": 57, "mixed_with": "twist of NH₂ on Hf and Si (28%)", "modes": 1, "harmonic_per_cm": {"r²SCAN+rVV10": 975, "rev-vdW-DF2": 957, "PBEsol": 933}}, {"assignment": "twist of NH₂ on Hf and Si", "at": "N151", "share_percent": 71, "mixed_with": "rock of NH₂ on Hf and Si (19%)", "modes": 1, "harmonic_per_cm": {"r²SCAN+rVV10": 939, "rev-vdW-DF2": 923, "PBEsol": 920}, "harmonic_with_D_per_cm": 744, "normal_intensity_km_per_mol": {"r²SCAN+rVV10": 0.0, "rev-vdW-DF2": 0.0, "PBEsol": 0.0}}, {"assignment": "rock of NH₂ on Si", "at": "N132", "share_percent": 79, "coupling_percent": 4, "modes": 1, "harmonic_per_cm": {"r²SCAN+rVV10": 914, "rev-vdW-DF2": 898, "PBEsol": 921}, "harmonic_with_D_per_cm": 713, "normal_intensity_km_per_mol": {"r²SCAN+rVV10": 0.0, "rev-vdW-DF2": 0.0, "PBEsol": 0.4}}, {"assignment": "wag of NH₂ on Hf and Si", "at": "N151", "share_percent": 50, "modes": 1, "harmonic_per_cm": {"r²SCAN+rVV10": 831, "rev-vdW-DF2": 822, "PBEsol": 816}}, {"assignment": "Si–N stretch of NH₂ on Si", "at": "N132", "share_percent": 59, "mixed_with": "motion of the slab's own bonds (18%)", "coupling_percent": 7, "modes": 1, "harmonic_per_cm": {"r²SCAN+rVV10": 826, "rev-vdW-DF2": 802, "PBEsol": 811}, "harmonic_with_D_per_cm": 795, "bond_Å": {"r²SCAN+rVV10": 1.734, "rev-vdW-DF2": 1.746, "PBEsol": 1.74}, "force_constant_eV_per_Å2": 18.8}, {"assignment": "Si–N stretch of NH₂ on Hf and Si", "at": "N133 N143 N151", "share_percent": 50, "mixed_with": "motion of the slab's own bonds (11%); symmetric Si–N stretch of N on Hf and two Si (10%)", "coupling_percent": 4, "modes": 5, "harmonic_per_cm": {"r²SCAN+rVV10": 821, "rev-vdW-DF2": 797, "PBEsol": 803}, "range_per_cm": [770, 846], "by_field_per_cm": {"normal": 840, "in_plane": 818}, "harmonic_with_D_per_cm": 766, "bond_Å": {"r²SCAN+rVV10": 1.754, "rev-vdW-DF2": 1.766, "PBEsol": 1.759}, "force_constant_eV_per_Å2": 17.1}, {"assignment": "rock of NH₂ on Hf", "at": "N162", "share_percent": 63, "coupling_percent": 8, "modes": 1, "harmonic_per_cm": {"r²SCAN+rVV10": 646, "rev-vdW-DF2": 628, "PBEsol": 632}, "harmonic_with_D_per_cm": 482}, {"assignment": "Hf–N stretch of NH₂ on Hf", "at": "N165", "share_percent": 67, "coupling_percent": 12, "modes": 1, "harmonic_per_cm": {"r²SCAN+rVV10": 545, "rev-vdW-DF2": 536, "PBEsol": 535}, "bond_Å": {"r²SCAN+rVV10": 2.08, "rev-vdW-DF2": 2.088, "PBEsol": 2.077}, "force_constant_eV_per_Å2": 13.9}, {"assignment": "Hf–N stretch of NH₂ on Hf", "at": "N162", "coupling_percent": 8, "modes": 1, "harmonic_per_cm": {"r²SCAN+rVV10": 487, "rev-vdW-DF2": 472, "PBEsol": 470}, "bond_Å": {"r²SCAN+rVV10": 2.134, "rev-vdW-DF2": 2.146, "PBEsol": 2.145}, "force_constant_eV_per_Å2": 10.1}, {"assignment": "wag of NH₂ on Hf", "at": "N165", "share_percent": 41, "mixed_with": "torsion of NH₂ on Hf (38%)", "coupling_percent": 6, "modes": 1, "harmonic_per_cm": {"r²SCAN+rVV10": 480, "rev-vdW-DF2": 471, "PBEsol": 467}, "harmonic_with_D_per_cm": 369}], "strongest_left_out_for_their_coupling": ["wag of NH₂ on Hf", "wag of NH₂ on Si", "rock of NH₂ on Hf and Si", "twist of NH₂ on Hf and Si", "torsion of NH₂ on Si", "torsion of NH₂ on Hf"]}, "difference_spectrum": {"about": "r²SCAN+rVV10's harmonic spectrum of the moving groups alone, after the step less before, for a field along the normal, with Gaussian lines 20 cm⁻¹ wide at half height. These are its largest peaks above 1150 cm⁻¹ that come from the bands given, each as the km/mol of one line of the same height. A band that only shifts makes a loss beside a gain, though one of the two can be too low or too weak to be listed. Gases aren't included. Nor are any groups that were held, whose intensities can change by as much or more, as an adsorbate screens or turns them.", "peaks": [{"per_cm": 3599, "mostly": "antisymmetric N–H stretch of weakly hydrogen-bonded NH₂ on Hf and Si"}, {"per_cm": 3580, "mostly": "antisymmetric N–H stretch of weakly hydrogen-bonded NH₂ on Hf and Si"}, {"per_cm": 3527, "mostly": "antisymmetric N–H stretch of weakly hydrogen-bonded NH₂ on Hf and Si"}, {"per_cm": 3465, "mostly": "free N–H stretch of hydrogen-bonded NH₂ on Hf and Si"}, {"per_cm": 3445, "mostly": "free N–H stretch of hydrogen-bonded NH₂ on Hf and Si"}, {"per_cm": 3389, "mostly": "symmetric N–H stretch of weakly hydrogen-bonded NH₂ on Hf and Si"}, {"per_cm": 3364, "mostly": "N–H stretch of hydrogen-bonded NH₂ on Hf and Si"}, {"per_cm": 3282, "mostly": "N–H stretch of hydrogen-bonded NH₂ on Si"}, {"per_cm": 3196, "mostly": "N–H stretch of hydrogen-bonded NH₂ on Hf and Si"}, {"per_cm": 3171, "mostly": "N–H stretch of hydrogen-bonded NH₂ on Hf and Si"}, {"per_cm": 1546, "mostly": "scissor of NH₂ on Hf"}, {"per_cm": 1525, "mostly": "scissor of NH₂ on Hf and Si"}], "held_groups": "By PBEsol's forces in fields of ±0.1 V/Å, and with each bond as a local mode, the held bonds' stretches' summed normal intensity goes from 177 to 194 km/mol for 18 N–H."}, "run_times": ["r²SCAN+rVV10 relaxation in VASP, after a rough warm-up in PBEsol, 2 runs (164 to 166 atoms): 629 to 1,401 s each on 32 vCPUs (AMD EPYC).", "r²SCAN+rVV10 force constants and dipole derivatives by finite differences in VASP, after a rough warm-up in PBEsol, 20 runs (164 to 166 atoms): 1,253 to 11,341 s each on 32 vCPUs (AMD EPYC, Intel Xeon).", "rev-vdW-DF2 relaxation in VASP, after a rough warm-up in PBEsol, 2 runs (164 to 166 atoms): 1,128 to 2,040 s each on 16 vCPUs (AMD EPYC).", "rev-vdW-DF2 force constants and dipole derivatives by finite differences in VASP, after a rough warm-up in PBEsol, 15 runs (164 to 166 atoms): 986 to 12,699 s each on 16 vCPUs (AMD EPYC, Intel Xeon).", "PBEsol relaxation in VASP, after a rough warm-up in PBEsol, 2 runs (164 to 166 atoms): 686 to 1,118 s each on 16 vCPUs (AMD EPYC).", "PBEsol force constants and dipole derivatives by finite differences in VASP, after a rough warm-up in PBEsol, 15 runs (164 to 166 atoms): 712 to 4,987 s each on 16 vCPUs (AMD EPYC, Intel Xeon).", "PBEsol Born charges by perturbation theory in VASP, after a rough warm-up in PBEsol, 2 runs (164 to 166 atoms): 4,364 to 4,550 s each on 16 vCPUs (AMD EPYC, Intel Xeon).", "PBEsol forces in two fields along the normal in VASP, after a rough warm-up in PBEsol, 2 runs (164 to 166 atoms): 509 to 688 s each on 16 vCPUs (AMD EPYC, Intel Xeon)."]}